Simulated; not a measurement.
{"formula": "ThS", "space_group": "Fm-3m", "property": "Bader charges", "method": {"name": "r²SCAN, with Bader's analysis of the density", "program": "our DFT code", "known_error": "In our tests on over 100 crystals, our DFT code's and VASP's mean charges of an element differed by 0.01 e in the median, and by about 0.3 e at most, in perchlorates, where our DFT code's match a calculation with all the electrons."}, "notes": ["A Bader charge is not an oxidation state: in a salt it's usually smaller, and in an alloy it also counts how the atoms share the space.", "Our own script averages the atoms' charges, and gives any maximum of the density on a bond between two like atoms of a non-metal or metalloid to those atoms.", "Electrons between the atoms, as in an electride, count as an atom's unless the density has a maximum there.", "The values leave out spin–orbit coupling."], "structure": {"cell": {"a": 5.723}, "sites": [["Th", "4a", 0, 0, 0], ["S", "4b", 0.5, 0.5, 0.5]], "relaxed_in": "r²SCAN", "starting_structure": "a measured one from the Crystallography Open Database"}, "values": {"mean_charges_e": {"Th": 1.74, "S": -1.74}, "mean_basin_volumes_Å3": {"Th": 22.9, "S": 23.9}}, "ground_state": {"method": "r²SCAN", "program": "our DFT code", "energy_above_hull_meV_per_atom": 0, "magnetic_order": "none"}, "run_times": {"this_property": ["Our DFT code, r²SCAN single point with Bader charges (2 atoms, 17×17×17 k-mesh): 3 s on 4 vCPUs (AMD EPYC)."]}}